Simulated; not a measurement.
{"formula": "Bi2P4O13", "space_group": "C2/c", "property": "point defect", "of": {"defect": "interstitial H"}, "method": {"name": "r²SCAN supercell at one k-point, searched from several starting structures in PBEsol, corrected for its size, and set against HSE06's band edges", "program": "VASP 6.6.1, with our DFT code for the band edges and the permittivity, and pydefect 0.10.1 for the correction", "known_error": "Hydrogen's levels were 0.07 eV from measured ones on average in eight semiconductors, though in wide gaps it came out deep where a shallow state is also seen; formation energies were 0.5 eV off for Schottky and Frenkel pairs, nearly all in halides, and a like calculation of neutral oxygen vacancies was 0.8 eV off."}, "notes": ["Charges from +1 to −1 were calculated, in a supercell of 114 atoms whose images lie 12.0 Å apart. There, at one mean-value k-point, away from Γ, VASP relaxed eleven defect structures with PBEsol, and then, with r²SCAN, the best at each charge that the defect held. A relaxation stops, often at its first step in the second functional, once it is predicted to gain under 4 meV more in the first or 8 meV in the second, and that gain is counted. One that runs out of steps may have up to 50 meV left. The size correction (after Kumagai and Oba) uses a static permittivity of 10.0 to 17.5 by axis.", "Only its likeliest places were calculated, so a lower one may have been missed. Only the nearest neighbours are listed, so longer bonds may be left out. In such a compound of Bi, HSE06's gap may be too wide as well as too narrow, and the levels' depths err with it. The edges' error also passes into the formation energies of charged states, and of those with a shallow or localised carrier.", "The remaining notes are on the crystal's structure and ground state.", "With spin–orbit coupling a gap in r²SCAN is usually too narrow, so it needn't be nearer the real one than the gap without."], "values": {"host_band_gap_eV": 6.33, "stable_charges": [1, -1], "transition_levels": [{"charges": "+1/-1", "above_valence_band_eV": 4.0, "below_conduction_band_eV": 2.33}], "formation_energy_with_fermi_level_at_valence_band_top_eV": {"+1": -2.05, "0": 2.45, "-1": 5.96}, "formation_energy_with_fermi_level_in_mid_gap_eV": 1.12, "growth_for_these_energies": {"favours_the_defect": "most", "chemical_potentials_from_elements_at_0_K_eV": {"H": -0.71}, "in_equilibrium_with": ["H₂ gas at 1000 K and 1 bar"]}, "capture_of_a_carrier": {"charge_before": -1, "captures": "hole", "zero_phonon_line_eV": 3.51, "relaxation_energy_eV": 2.44, "mean_phonon_energy_meV": null, "huang_rhys_factor": null, "classical_barrier_to_nonradiative_capture_eV": null, "emission_peak_if_radiative_eV": 1.07, "emission_width_at_300_K_eV": 0.94}}, "structure": {"cell": {"a": 12.035, "b": 6.906, "c": 13.291, "beta": 106.4}, "sites": [["Bi", "8f", 0.1963, -0.0003, 0.0597], ["P", "8f", 0.0105, 0.3569, 0.3632], ["P", "8f", 0.2303, 0.4942, 0.1592], ["O", "4e", 0, 0.267, 0.25], ["O", "8f", 0.0018, 0.1941, 0.4343], ["O", "8f", 0.0966, 0.4994, 0.1569], ["O", "8f", 0.112, 0.4926, 0.3935], ["O", "8f", 0.1999, 0.0061, 0.7272], ["O", "8f", 0.2476, 0.1802, 0.9025], ["O", "8f", 0.249, 0.3276, 0.5988]], "relaxed_in": "r²SCAN", "starting_structure": "a measured one from the Crystallography Open Database"}, "ground_state": {"method": "r²SCAN", "program": "our DFT code", "energy_above_hull_meV_per_atom": 0, "magnetic_order": "none"}, "notes_on_the_results": {"notes": ["Aligned by the mean electrostatic potential, HSE06's valence-band top lies 0.78 eV below r²SCAN's, and its conduction-band bottom 0.23 eV above r²SCAN's, whose gap is 5.32 eV with the supercell's settings. These values leave out spin–orbit coupling, which narrows the ground state's gap by 1.00 eV. Unless it is said below, a deep level stays put while those edges move, so its depth changes by that edge's shift.", "The level (+1/−1) takes more than one electron at once (negative U), and there the charge 0 lies 0.49 eV higher.", "At a charge of +1, it has 1 O at 0.98 Å. At a charge of −1, it has 1 Bi at 1.85 Å.", "At a charge of −1 the defect can capture a hole from the valence-band top, which frees 3.51 eV. The atoms then rearrange, by 19.0 amu^½ Å in mass-weighted distance, and give 2.44 eV to phonons, so the emission peaks at 1.07 eV. Of that relaxation, 0.40 eV is the correction for the cell's size, mostly for the ions' polarisation beyond it. The motion and its forces are only those within the cell. An atom moves by 1.5 Å or more, so that distance is too long if a like site lies nearer. By the forces that set off that motion, the phonons' mean energy is 46 meV, and so the Huang–Rhys factor is 53. That makes the band 0.79 eV wide at half its height in the cold, and 0.94 eV at 300 K. The two states' parabolas cross 0.12 eV up, which is the classical barrier to capture without light. Any error in HSE06's gap passes into these energies. This capture is at the level (0/−1), 3.51 eV above the valence-band top and 2.82 eV below the conduction-band bottom. That isn't among the levels above, since the state at a charge of 0 misses being stable by 0.49 eV where it comes nearest. In that state, with one unpaired electron and 86% of the atoms' spin on one Bi, it has 2 O at 1.15 to 1.28 Å, and one Bi atom has moved 1.0 Å away from it. One pair of parabolas doesn't describe so long a move, so the phonons' energy, the Huang–Rhys factor and the barrier can't be trusted. The hole is taken from its band's edge, though by this method it first traps itself in this crystal, by 0.93 eV, which would lower the zero-phonon line by as much. In our tests in GaN, this method's emission peaks were 0.15 to 0.9 eV too low.", "H₂ is taken as no richer than at 1000 K and 1 bar, and all else is at 0 K. Steam and hydrogen's other gaseous compounds are counted only as solids at 0 K, so in a crystal that hydrogen reduces easily the true formation energy is higher. With the Fermi level less than 2.05 eV above the valence-band top, or less than 0.37 eV below the conduction-band bottom, its energy is below zero, so it would form until it had pushed the Fermi level back.", "The remaining notes are on the crystal's structure and ground state.", "Without spin–orbit coupling, a wide gap in r²SCAN of an oxide of Bi is typically within about 10% of the measured edge of absorption."]}, "run_times": {"this_property": ["Our DFT code, r²SCAN single point (38 atoms, 24 k-points): 23 s on 4 vCPUs (AMD EPYC).", "Our DFT code, r²SCAN single point (38 atoms, 72 k-points): 15 s on 16 vCPUs (AMD EPYC).", "Our DFT code, HSE06 single point with band energies (38 atoms, 15 k-points, bands at 5 k-points): 4.8 min on 16 vCPUs (AMD EPYC).", "Our DFT code, r²SCAN single point with band energies (38 atoms, 50 k-points, bands at 4 k-points): 34 s on 4 vCPUs (Intel Xeon 6975P-C).", "Our DFT code, r²SCAN DFPT Γ-point phonons, permittivity and Born charges with their ground state (38 atoms, 24 k-points, further k-points of its own for the field's response): 2.4 min on 16 vCPUs (AMD EPYC).", "pydefect, finite-size charge corrections, 12 runs: 2 to 3 s each on 4 vCPUs, summing to 28 s.", "Its runs, timed or not, include those on the perfect crystal, and any on an element, but not those behind its hull of competing phases."]}}